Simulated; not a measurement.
{"material": "monolayer PtS₂ on ZrN(100)", "family": "contacts to monolayer semiconductors", "design": {"channel": "PtS2", "contact": "ZrN", "face": null}, "system": "monolayer PtS₂ on ZrN(100)", "channel": "PtS₂", "contact": "ZrN", "contact_structure": "rock salt", "contact_face": "(100)", "method": "One unstrained sheet on a slab of the contact, relaxed in r²SCAN+rVV10 by our DFT code, with 0.1 eV of Gaussian smearing, from a structure that the learned potential PET-MAD had chosen and relaxed. The free sheet's HSE06 band edges, with spin–orbit shifts from r²SCAN in VASP, are placed by the electrostatic potential at the sheet's innermost atoms. The values are the cells' weighted mean.", "check_against_measurements": {"summary": "Against published spectra of 18 monolayers on clean conductors (such as those of Bruix et al.), hole barriers were 0.20 eV off (root mean square, and 0.64 at worst), and the change from one channel to another 0.13 eV off, while three monolayer transistors' electron barriers (Xing et al. and Liu et al.) were 0.16 to 0.63 eV under the calculated ones. The change from one contact to another is much less sure: in those spectra it was 0.23 eV off, no better than predicting no change (0.20), and in devices, mostly of thicker flakes that were calculated as one sheet, it was 0.34 eV off against 0.42, a gain that rests on one laboratory's series, with only 5 of 14 large calculated changes measured at half their size or more. One more measured contact gave no result, as its relaxation didn't settle. A later comparison, with one spectrum each of MoSSe, WSSe, PtTe₂, phosphorene, arsenene and PbI₂ (such as that of Sakano et al.), was worse: their hole barriers were 0.38 eV off (0.73 for phosphorene), and a change of channel 0.41 eV, against 0.73 for predicting none. Beyond those, only the dichalcogenides of Mo and W, PtSe₂, InSe and GaSe were compared. The other properties, the metallic compounds and most of the other contacts weren't.", "properties": {"electron barrier": {"bar": "missed, with an error of 0.23 eV in a change of contact in spectra, against 0.20 for predicting no change, though it met the bar in devices and, over all the spectra, for a change of channel", "least_change_taken_as_resolved": "0.45 eV"}, "hole barrier": {"bar": "missed, with an error of 0.23 eV in a change of contact in spectra, against 0.20 for predicting no change, though it met the bar in devices and, over all the spectra, for a change of channel", "least_change_taken_as_resolved": "0.45 eV"}}, "failed": {"a barrier's change between two contacts, against spectra": "an error in a change of 0.23 eV, against a bar of 0.40 and 0.20 for predicting no change, though it beat that against devices"}}, "limits": "This is an ideal, clean and static contact to an undoped sheet, unlike a metal that is evaporated straight onto one. The free sheet's edges are moved rigidly, which leaves out the contact's screening of the gap and the mixing of their states. Barriers read from transistors can be far lower. Only pure Fe, Co and Ni have spin, and no charge density wave is looked for, though a contact's free top layer can relax into one. The sheet can shift one thin slab's work function by up to about 0.3 eV.", "caution": "Some of these results are doubtful; see the notes after them.", "definitions": "The electron barrier is the sheet's conduction edge less the Fermi level, and the hole barrier the Fermi level less its valence edge. The spacing is between the two facing planes of atoms. The work of separation parts the two without letting either relax.", "free_sheet": {"structure": "1T", "lattice_A": [3.523, 3.523], "ionisation_energy_eV": 6.964, "electron_affinity_eV": 4.313}, "values": {"electron_barrier_eV": 1.001, "hole_barrier_eV": 1.65, "work_function_of_slab_underside_eV": 2.24, "vacuum_level_change_on_adding_sheet_eV": 2.909, "rigid_work_of_separation_J_per_m2": 2.023, "spacing_between_outer_planes_A": 2.657}, "cells": [{"contact_thickness": "4 planes", "contact_strains": [0.0328, -0.0062], "area_A2": 161.26, "weight": 0.5, "values": {"electron_barrier_eV": 1.023, "hole_barrier_eV": 1.627, "work_function_of_slab_underside_eV": 2.219, "vacuum_level_change_on_adding_sheet_eV": 2.93, "rigid_work_of_separation_J_per_m2": 2.125, "spacing_between_outer_planes_A": 2.627}, "largest_force_eV_per_A": 0.03, "structure_from_learned_potential": {"cell_A": [[-10.57, 0.0, 0.0], [5.285, -15.256, 0.0], [0.0, 0.0, 26.267]], "symbols": ["Pt", "S", "S", "Pt", "S", "S", "Pt", "S", "S", "Pt", "S", "S", "Pt", "S", "S", "Pt", "S", "S", "Pt", "S", "S", "Pt", "S", "S", "Pt", "S", "S", "Pt", "S", "S", "Pt", "S", "S", "Pt", "S", "S", "Pt", "S", "S", "Pt", "S", "S", "Pt", "S", "S", "Zr", "Zr", "Zr", "Zr", "Zr", "Zr", "Zr", "Zr", "Zr", "Zr", "Zr", "Zr", "Zr", "Zr", "Zr", "N", "N", "N", "N", "N", "N", "N", "N", "N", "N", "N", "N", "N", "N", "N", "Zr", "Zr", "Zr", "Zr", "Zr", "Zr", "Zr", "Zr", "Zr", "Zr", "Zr", "Zr", "Zr", "Zr", "Zr", "N", "N", "N", "N", "N", "N", "N", "N", "N", "N", "N", "N", "N", "N", "N", "Zr", "Zr", "Zr", "Zr", "Zr", "Zr", "Zr", "Zr", "Zr", "Zr", "Zr", "Zr", "Zr", "Zr", "Zr", "N", "N", "N", "N", "N", "N", "N", "N", "N", "N", "N", "N", "N", "N", "N", "Zr", "Zr", "Zr", "Zr", "Zr", "Zr", "Zr", "Zr", "Zr", "Zr", "Zr", "Zr", "Zr", "Zr", "Zr", "N", "N", "N", "N", "N", "N", "N", "N", "N", "N", "N", "N", "N", "N", "N"], "positions_A": [[-3.845, -12.858, 17.932], [-3.827, -10.783, 19.134], [-2.172, -11.842, 16.642], [-5.567, -9.819, 17.826], [-5.455, -7.775, 19.066], [-3.84, -8.759, 16.575], [-7.198, -6.771, 17.788], [-7.152, -4.765, 19.089], [-5.426, -5.635, 16.595], [-8.9, -3.72, 17.826], [-8.994, -1.747, 19.174], [-7.097, -2.566, 16.656], [-0.315, -12.859, 17.988], [-0.301, -10.754, 19.123], [1.406, -12.004, 16.666], [-2.056, -9.806, 17.831], [-1.932, -7.738, 19.027], [-0.299, -8.929, 16.526], [-3.694, -6.731, 17.799], [-3.623, -4.713, 19.094], [-1.911, -5.74, 16.537], [-5.4, -3.659, 17.896], [-5.503, -1.677, 19.252], [-3.612, -2.576, 16.714], [-7.257, -0.631, 17.992], [-7.388, 1.418, 19.246], [-5.517, 0.402, 16.798], [3.222, -12.903, 17.943], [3.244, -10.823, 19.115], [4.923, -11.902, 16.634], [1.49, -9.852, 17.807], [1.588, -7.808, 19.015], [3.256, -8.848, 16.576], [-0.149, -6.782, 17.742], [-0.083, -4.782, 19.033], [1.663, -5.767, 16.551], [-1.852, -3.702, 17.85], [-1.901, -1.723, 19.203], [-0.031, -2.695, 16.606], [-3.714, -0.647, 18.053], [-3.824, 1.423, 19.267], [-1.986, 0.289, 16.744], [-0.184, -0.686, 17.938], [-0.289, 1.344, 19.208], [1.558, 0.405, 16.689], [-6.38, -2.068, 13.917], [-3.178, -1.025, 13.916], [0.013, 0.013, 13.901], [-5.292, -5.128, 13.912], [-2.131, -4.091, 13.904], [1.005, -3.034, 13.918], [-4.198, -8.184, 13.914], [-1.068, -7.105, 13.915], [2.088, -6.08, 13.905], [-3.116, -11.224, 13.924], [-0.001, -10.129, 13.918], [3.186, -9.136, 13.906], [-2.108, -14.26, 13.897], [1.073, -13.182, 13.921], [4.279, -12.189, 13.917], [-4.204, -13.221, 13.874], [-0.99, -12.222, 13.861], [2.152, -11.154, 13.853], [-8.45, -1.035, 13.872], [0.021, -15.282, 13.85], [3.169, -14.198, 13.85], [-7.412, -4.085, 13.868], [-4.275, -3.081, 13.848], [-1.113, -2.01, 13.859], [-6.348, -7.128, 13.867], [-3.218, -6.125, 13.847], [-0.015, -5.071, 13.866], [-5.269, -10.171, 13.868], [-2.1, -9.168, 13.86], [1.084, -8.114, 13.857], [-8.456, -1.017, 11.606], [0.0, -15.256, 11.606], [3.171, -14.239, 11.606], [-7.399, -4.068, 11.606], [-4.228, -3.051, 11.606], [-1.057, -2.034, 11.606], [-6.342, -7.12, 11.606], [-3.171, -6.102, 11.606], [0.0, -5.085, 11.606], [-5.285, -10.171, 11.606], [-2.114, -9.154, 11.606], [1.057, -8.137, 11.606], [-4.228, -13.222, 11.606], [-1.057, -12.205, 11.606], [2.114, -11.188, 11.606], [4.228, -12.205, 11.721], [-3.171, -11.188, 11.721], [0.0, -10.171, 11.721], [5.285, -15.256, 11.721], [-2.114, -14.239, 11.721], [1.057, -13.222, 11.721], [1.057, -3.051, 11.721], [-6.342, -2.034, 11.721], [-3.171, -1.017, 11.721], [2.114, -6.102, 11.721], [-5.285, -5.085, 11.721], [-2.114, -4.068, 11.721], [3.171, -9.154, 11.721], [-4.228, -8.137, 11.721], [-1.057, -7.12, 11.721], [5.285, -15.256, 9.374], [-2.114, -14.239, 9.374], [1.057, -13.222, 9.374], [1.057, -3.051, 9.374], [-6.342, -2.034, 9.374], [-3.171, -1.017, 9.374], [2.114, -6.102, 9.374], [-5.285, -5.085, 9.374], [-2.114, -4.068, 9.374], [3.171, -9.154, 9.374], [-4.228, -8.137, 9.374], [-1.057, -7.12, 9.374], [4.228, -12.205, 9.374], [-3.171, -11.188, 9.374], [0.0, -10.171, 9.374], [2.114, -11.188, 9.309], [-5.285, -10.171, 9.309], [-2.114, -9.154, 9.309], [3.171, -14.239, 9.309], [-4.228, -13.222, 9.309], [-1.057, -12.205, 9.309], [-1.057, -2.034, 9.309], [-8.456, -1.017, 9.309], [0.0, -15.256, 9.309], [0.0, -5.085, 9.309], [-7.399, -4.068, 9.309], [-4.228, -3.051, 9.309], [1.057, -8.137, 9.309], [-6.342, -7.12, 9.309], [-3.171, -6.102, 9.309], [3.171, -14.239, 7.184], [-4.228, -13.222, 7.184], [-1.057, -12.205, 7.184], [-1.057, -2.034, 7.184], [-8.456, -1.017, 7.184], [0.0, -15.256, 7.184], [0.0, -5.085, 7.184], [-7.399, -4.068, 7.184], [-4.228, -3.051, 7.184], [1.057, -8.137, 7.184], [-6.342, -7.12, 7.184], [-3.171, -6.102, 7.184], [2.114, -11.188, 7.184], [-5.285, -10.171, 7.184], [-2.114, -9.154, 7.184], [0.0, -10.171, 7.0], [3.171, -9.154, 7.0], [-4.228, -8.137, 7.0], [1.057, -13.222, 7.0], [4.228, -12.205, 7.0], [-3.171, -11.188, 7.0], [-3.171, -1.017, 7.0], [5.285, -15.256, 7.0], [-2.114, -14.239, 7.0], [-2.114, -4.068, 7.0], [1.057, -3.051, 7.0], [-6.342, -2.034, 7.0], [-1.057, -7.12, 7.0], [2.114, -6.102, 7.0], [-5.285, -5.085, 7.0]]}, "structure_after_dft": {"cell_A": [[-10.57, 0.0, 0.0], [5.285, -15.256, 0.0], [0.0, 0.0, 26.267]], "symbols": ["Pt", "S", "S", "Pt", "S", "S", "Pt", "S", "S", "Pt", "S", "S", "Pt", "S", "S", "Pt", "S", "S", "Pt", "S", "S", "Pt", "S", "S", "Pt", "S", "S", "Pt", "S", "S", "Pt", "S", "S", "Pt", "S", "S", "Pt", "S", "S", "Pt", "S", "S", "Pt", "S", "S", "Zr", "Zr", "Zr", "Zr", "Zr", "Zr", "Zr", "Zr", "Zr", "Zr", "Zr", "Zr", "Zr", "Zr", "Zr", "N", "N", "N", "N", "N", "N", "N", "N", "N", "N", "N", "N", "N", "N", "N", "Zr", "Zr", "Zr", "Zr", "Zr", "Zr", "Zr", "Zr", "Zr", "Zr", "Zr", "Zr", "Zr", "Zr", "Zr", "N", "N", "N", "N", "N", "N", "N", "N", "N", "N", "N", "N", "N", "N", "N", "Zr", "Zr", "Zr", "Zr", "Zr", "Zr", "Zr", "Zr", "Zr", "Zr", "Zr", "Zr", "Zr", "Zr", "Zr", "N", "N", "N", "N", "N", "N", "N", "N", "N", "N", "N", "N", "N", "N", "N", "Zr", "Zr", "Zr", "Zr", "Zr", "Zr", "Zr", "Zr", "Zr", "Zr", "Zr", "Zr", "Zr", "Zr", "Zr", "N", "N", "N", "N", "N", "N", "N", "N", "N", "N", "N", "N", "N", "N", "N"], "positions_A": [[-3.246, -12.582, 17.822], [-3.348, -10.542, 19.063], [-1.842, -11.438, 16.301], [-5.128, -9.553, 17.824], [-5.048, -7.516, 19.068], [-3.442, -8.489, 16.524], [-6.802, -6.518, 17.818], [-6.645, -4.462, 19.08], [-5.023, -5.444, 16.562], [-8.376, -3.416, 17.832], [-8.317, -1.425, 19.108], [-6.597, -2.374, 16.569], [0.33, -12.61, 18.044], [0.109, -10.53, 19.014], [2.062, -11.805, 16.753], [-1.629, -9.569, 17.715], [-1.477, -7.539, 18.977], [0.069, -8.901, 16.261], [-3.268, -6.496, 17.802], [-3.099, -4.442, 19.04], [-1.515, -5.558, 16.48], [-4.879, -3.428, 17.81], [-4.829, -1.397, 19.068], [-3.108, -2.447, 16.464], [-6.605, -0.337, 17.844], [-6.755, 1.695, 19.1], [-4.756, 0.76, 16.697], [3.892, -12.704, 17.992], [3.697, -10.584, 19.108], [5.443, -11.589, 16.565], [1.905, -9.604, 17.769], [1.91, -7.562, 18.98], [3.659, -8.603, 16.549], [0.248, -6.498, 17.78], [0.44, -4.046, 19.278], [2.009, -5.494, 16.625], [-1.313, -3.435, 17.798], [-1.309, -1.474, 19.1], [0.472, -2.462, 16.556], [-3.025, -0.438, 17.854], [-2.727, 1.267, 19.428], [-1.187, 0.541, 16.597], [0.487, -0.428, 17.888], [0.442, 1.582, 19.179], [2.257, 0.693, 16.561], [-6.337, -2.052, 13.936], [-3.175, -1.063, 13.966], [-0.059, 0.031, 13.98], [-5.25, -5.107, 13.952], [-2.116, -4.092, 14.004], [1.023, -3.016, 13.947], [-4.17, -8.15, 13.957], [-1.024, -7.124, 14.015], [2.124, -6.068, 13.95], [-3.213, -11.172, 14.019], [-0.016, -10.215, 13.984], [3.187, -9.129, 13.96], [-2.152, -14.249, 13.953], [1.062, -13.255, 14.013], [4.24, -12.173, 13.981], [-4.23, -13.211, 13.866], [-0.972, -12.267, 13.8], [2.11, -11.154, 13.843], [-8.476, -1.015, 13.862], [-0.036, -15.289, 13.85], [3.115, -14.226, 13.859], [-7.411, -4.059, 13.86], [-4.283, -3.079, 13.832], [-1.075, -2.04, 13.863], [-6.344, -7.092, 13.856], [-3.172, -6.12, 13.851], [0.031, -5.087, 13.861], [-5.276, -10.144, 13.858], [-2.103, -9.161, 13.829], [1.132, -8.093, 13.814], [-8.456, -1.017, 11.632], [0.0, -15.256, 11.632], [3.171, -14.239, 11.632], [-7.399, -4.068, 11.632], [-4.228, -3.051, 11.632], [-1.057, -2.034, 11.632], [-6.342, -7.12, 11.632], [-3.171, -6.102, 11.632], [0.0, -5.085, 11.632], [-5.285, -10.171, 11.632], [-2.114, -9.154, 11.632], [1.057, -8.137, 11.632], [-4.228, -13.222, 11.632], [-1.057, -12.205, 11.632], [2.114, -11.188, 11.632], [4.228, -12.205, 11.774], [-3.171, -11.188, 11.774], [0.0, -10.171, 11.774], [5.285, -15.256, 11.774], [-2.114, -14.239, 11.774], [1.057, -13.222, 11.774], [1.057, -3.051, 11.774], [-6.342, -2.034, 11.774], [-3.171, -1.017, 11.774], [2.114, -6.102, 11.774], [-5.285, -5.085, 11.774], [-2.114, -4.068, 11.774], [3.171, -9.154, 11.774], [-4.228, -8.137, 11.774], [-1.057, -7.12, 11.774], [5.285, -15.256, 9.434], [-2.114, -14.239, 9.434], [1.057, -13.222, 9.434], [1.057, -3.051, 9.434], [-6.342, -2.034, 9.434], [-3.171, -1.017, 9.434], [2.114, -6.102, 9.434], [-5.285, -5.085, 9.434], [-2.114, -4.068, 9.434], [3.171, -9.154, 9.434], [-4.228, -8.137, 9.434], [-1.057, -7.12, 9.434], [4.228, -12.205, 9.434], [-3.171, -11.188, 9.434], [0.0, -10.171, 9.434], [2.114, -11.188, 9.332], [-5.285, -10.171, 9.332], [-2.114, -9.154, 9.332], [3.171, -14.239, 9.332], [-4.228, -13.222, 9.332], [-1.057, -12.205, 9.332], [-1.057, -2.034, 9.332], [-8.456, -1.017, 9.332], [0.0, -15.256, 9.332], [0.0, -5.085, 9.332], [-7.399, -4.068, 9.332], [-4.228, -3.051, 9.332], [1.057, -8.137, 9.332], [-6.342, -7.12, 9.332], [-3.171, -6.102, 9.332], [3.171, -14.239, 7.231], [-4.228, -13.222, 7.231], [-1.057, -12.205, 7.231], [-1.057, -2.034, 7.231], [-8.456, -1.017, 7.231], [0.0, -15.256, 7.231], [0.0, -5.085, 7.231], [-7.399, -4.068, 7.231], [-4.228, -3.051, 7.231], [1.057, -8.137, 7.231], [-6.342, -7.12, 7.231], [-3.171, -6.102, 7.231], [2.114, -11.188, 7.231], [-5.285, -10.171, 7.231], [-2.114, -9.154, 7.231], [0.0, -10.171, 7.083], [3.171, -9.154, 7.083], [-4.228, -8.137, 7.083], [1.057, -13.222, 7.083], [4.228, -12.205, 7.083], [-3.171, -11.188, 7.083], [-3.171, -1.017, 7.083], [5.285, -15.256, 7.083], [-2.114, -14.239, 7.083], [-2.114, -4.068, 7.083], [1.057, -3.051, 7.083], [-6.342, -2.034, 7.083], [-1.057, -7.12, 7.083], [2.114, -6.102, 7.083], [-5.285, -5.085, 7.083]]}}, {"contact_thickness": "5 planes", "contact_strains": [0.0328, -0.0062], "area_A2": 161.26, "weight": 0.5, "values": {"electron_barrier_eV": 0.978, "hole_barrier_eV": 1.672, "work_function_of_slab_underside_eV": 2.262, "vacuum_level_change_on_adding_sheet_eV": 2.889, "rigid_work_of_separation_J_per_m2": 1.922, "spacing_between_outer_planes_A": 2.687}, "largest_force_eV_per_A": 0.029, "structure_from_learned_potential": {"cell_A": [[-10.57, 0.0, 0.0], [5.285, -15.256, 0.0], [0.0, 0.0, 28.555]], "symbols": ["Pt", "S", "S", "Pt", "S", "S", "Pt", "S", "S", "Pt", "S", "S", "Pt", "S", "S", "Pt", "S", "S", "Pt", "S", "S", "Pt", "S", "S", "Pt", "S", "S", "Pt", "S", "S", "Pt", "S", "S", "Pt", "S", "S", "Pt", "S", "S", "Pt", "S", "S", "Pt", "S", "S", "Zr", "Zr", "Zr", "Zr", "Zr", "Zr", "Zr", "Zr", "Zr", "Zr", "Zr", "Zr", "Zr", "Zr", "Zr", "N", "N", "N", "N", "N", "N", "N", "N", "N", "N", "N", "N", "N", "N", "N", "Zr", "Zr", "Zr", "Zr", "Zr", "Zr", "Zr", "Zr", "Zr", "Zr", "Zr", "Zr", "Zr", "Zr", "Zr", "N", "N", "N", "N", "N", "N", "N", "N", "N", "N", "N", "N", "N", "N", "N", "Zr", "Zr", "Zr", "Zr", "Zr", "Zr", "Zr", "Zr", "Zr", "Zr", "Zr", "Zr", "Zr", "Zr", "Zr", "N", "N", "N", "N", "N", "N", "N", "N", "N", "N", "N", "N", "N", "N", "N", "Zr", "Zr", "Zr", "Zr", "Zr", "Zr", "Zr", "Zr", "Zr", "Zr", "Zr", "Zr", "Zr", "Zr", "Zr", "N", "N", "N", "N", "N", "N", "N", "N", "N", "N", "N", "N", "N", "N", "N", "Zr", "Zr", "Zr", "Zr", "Zr", "Zr", "Zr", "Zr", "Zr", "Zr", "Zr", "Zr", "Zr", "Zr", "Zr", "N", "N", "N", "N", "N", "N", "N", "N", "N", "N", "N", "N", "N", "N", "N"], "positions_A": [[-3.852, -12.861, 20.22], [-3.832, -10.787, 21.422], [-2.181, -11.845, 18.929], [-5.571, -9.823, 20.113], [-5.457, -7.78, 21.355], [-3.844, -8.76, 18.864], [-7.2, -6.776, 20.076], [-7.155, -4.77, 21.38], [-5.427, -5.636, 18.885], [-8.902, -3.725, 20.117], [-9.0, -1.752, 21.464], [-7.099, -2.568, 18.947], [-0.321, -12.864, 20.275], [-0.306, -10.758, 21.409], [1.4, -12.012, 18.952], [-2.061, -9.81, 20.118], [-1.933, -7.742, 21.315], [-0.303, -8.936, 18.812], [-3.696, -6.734, 20.089], [-3.625, -4.716, 21.385], [-1.912, -5.744, 18.826], [-5.402, -3.662, 20.188], [-5.508, -1.68, 21.544], [-3.614, -2.58, 19.005], [-7.262, -0.635, 20.283], [-7.395, 1.416, 21.534], [-5.525, 0.397, 19.087], [3.216, -12.908, 20.23], [3.24, -10.828, 21.403], [4.915, -11.906, 18.922], [1.486, -9.857, 20.094], [1.585, -7.814, 21.302], [3.253, -8.853, 18.863], [-0.15, -6.786, 20.03], [-0.085, -4.787, 21.322], [1.663, -5.771, 18.84], [-1.854, -3.707, 20.138], [-1.905, -1.727, 21.493], [-0.032, -2.7, 18.896], [-3.72, -0.651, 20.344], [-3.83, 1.42, 21.555], [-1.993, 0.282, 19.033], [-0.189, -0.69, 20.228], [-0.295, 1.34, 21.496], [1.552, 0.401, 18.979], [-6.383, -2.067, 16.214], [-3.178, -1.026, 16.215], [0.016, 0.012, 16.196], [-5.293, -5.129, 16.208], [-2.13, -4.092, 16.2], [1.001, -3.032, 16.213], [-4.195, -8.187, 16.209], [-1.07, -7.105, 16.212], [2.083, -6.076, 16.2], [-3.113, -11.226, 16.221], [-0.002, -10.127, 16.214], [3.186, -9.134, 16.2], [-2.108, -14.259, 16.192], [1.074, -13.18, 16.219], [4.284, -12.189, 16.214], [-4.202, -13.221, 16.173], [-0.986, -12.222, 16.159], [2.155, -11.152, 16.149], [-8.45, -1.036, 16.171], [0.024, -15.282, 16.147], [3.168, -14.196, 16.147], [-7.414, -4.085, 16.164], [-4.278, -3.082, 16.145], [-1.117, -2.009, 16.158], [-6.349, -7.128, 16.163], [-3.223, -6.127, 16.145], [-0.016, -5.07, 16.165], [-5.268, -10.172, 16.165], [-2.101, -9.169, 16.158], [1.085, -8.113, 16.154], [-8.456, -1.017, 13.915], [0.0, -15.256, 13.915], [3.171, -14.239, 13.915], [-7.399, -4.068, 13.915], [-4.228, -3.051, 13.915], [-1.057, -2.034, 13.915], [-6.342, -7.12, 13.915], [-3.171, -6.102, 13.915], [0.0, -5.085, 13.915], [-5.285, -10.171, 13.915], [-2.114, -9.154, 13.915], [1.057, -8.137, 13.915], [-4.228, -13.222, 13.915], [-1.057, -12.205, 13.915], [2.114, -11.188, 13.915], [4.228, -12.205, 13.988], [-3.171, -11.188, 13.988], [0.0, -10.171, 13.988], [5.285, -15.256, 13.988], [-2.114, -14.239, 13.988], [1.057, -13.222, 13.988], [1.057, -3.051, 13.988], [-6.342, -2.034, 13.988], [-3.171, -1.017, 13.988], [2.114, -6.102, 13.988], [-5.285, -5.085, 13.988], [-2.114, -4.068, 13.988], [3.171, -9.154, 13.988], [-4.228, -8.137, 13.988], [-1.057, -7.12, 13.988], [5.285, -15.256, 11.634], [-2.114, -14.239, 11.634], [1.057, -13.222, 11.634], [1.057, -3.051, 11.634], [-6.342, -2.034, 11.634], [-3.171, -1.017, 11.634], [2.114, -6.102, 11.634], [-5.285, -5.085, 11.634], [-2.114, -4.068, 11.634], [3.171, -9.154, 11.634], [-4.228, -8.137, 11.634], [-1.057, -7.12, 11.634], [4.228, -12.205, 11.634], [-3.171, -11.188, 11.634], [0.0, -10.171, 11.634], [2.114, -11.188, 11.643], [-5.285, -10.171, 11.643], [-2.114, -9.154, 11.643], [3.171, -14.239, 11.643], [-4.228, -13.222, 11.643], [-1.057, -12.205, 11.643], [-1.057, -2.034, 11.643], [-8.456, -1.017, 11.643], [0.0, -15.256, 11.643], [0.0, -5.085, 11.643], [-7.399, -4.068, 11.643], [-4.228, -3.051, 11.643], [1.057, -8.137, 11.643], [-6.342, -7.12, 11.643], [-3.171, -6.102, 11.643], [3.171, -14.239, 9.373], [-4.228, -13.222, 9.373], [-1.057, -12.205, 9.373], [-1.057, -2.034, 9.373], [-8.456, -1.017, 9.373], [0.0, -15.256, 9.373], [0.0, -5.085, 9.373], [-7.399, -4.068, 9.373], [-4.228, -3.051, 9.373], [1.057, -8.137, 9.373], [-6.342, -7.12, 9.373], [-3.171, -6.102, 9.373], [2.114, -11.188, 9.373], [-5.285, -10.171, 9.373], [-2.114, -9.154, 9.373], [0.0, -10.171, 9.332], [3.171, -9.154, 9.332], [-4.228, -8.137, 9.332], [1.057, -13.222, 9.332], [4.228, -12.205, 9.332], [-3.171, -11.188, 9.332], [-3.171, -1.017, 9.332], [5.285, -15.256, 9.332], [-2.114, -14.239, 9.332], [-2.114, -4.068, 9.332], [1.057, -3.051, 9.332], [-6.342, -2.034, 9.332], [-1.057, -7.12, 9.332], [2.114, -6.102, 9.332], [-5.285, -5.085, 9.332], [1.057, -13.222, 7.188], [4.228, -12.205, 7.188], [-3.171, -11.188, 7.188], [-3.171, -1.017, 7.188], [5.285, -15.256, 7.188], [-2.114, -14.239, 7.188], [-2.114, -4.068, 7.188], [1.057, -3.051, 7.188], [-6.342, -2.034, 7.188], [-1.057, -7.12, 7.188], [2.114, -6.102, 7.188], [-5.285, -5.085, 7.188], [0.0, -10.171, 7.188], [3.171, -9.154, 7.188], [-4.228, -8.137, 7.188], [-2.114, -9.154, 7.0], [1.057, -8.137, 7.0], [-6.342, -7.12, 7.0], [-1.057, -12.205, 7.0], [2.114, -11.188, 7.0], [-5.285, -10.171, 7.0], [0.0, -15.256, 7.0], [3.171, -14.239, 7.0], [-4.228, -13.222, 7.0], [-4.228, -3.051, 7.0], [-1.057, -2.034, 7.0], [-8.456, -1.017, 7.0], [-3.171, -6.102, 7.0], [0.0, -5.085, 7.0], [-7.399, -4.068, 7.0]]}, "structure_after_dft": {"cell_A": [[-10.57, 0.0, 0.0], [5.285, -15.256, 0.0], [0.0, 0.0, 28.555]], "symbols": ["Pt", "S", "S", "Pt", "S", "S", "Pt", "S", "S", "Pt", "S", "S", "Pt", "S", "S", "Pt", "S", "S", "Pt", "S", "S", "Pt", "S", "S", "Pt", "S", "S", "Pt", "S", "S", "Pt", "S", "S", "Pt", "S", "S", "Pt", "S", "S", "Pt", "S", "S", "Pt", "S", "S", "Zr", "Zr", "Zr", "Zr", "Zr", "Zr", "Zr", "Zr", "Zr", "Zr", "Zr", "Zr", "Zr", "Zr", "Zr", "N", "N", "N", "N", "N", "N", "N", "N", "N", "N", "N", "N", "N", "N", "N", "Zr", "Zr", "Zr", "Zr", "Zr", "Zr", "Zr", "Zr", "Zr", "Zr", "Zr", "Zr", "Zr", "Zr", "Zr", "N", "N", "N", "N", "N", "N", "N", "N", "N", "N", "N", "N", "N", "N", "N", "Zr", "Zr", "Zr", "Zr", "Zr", "Zr", "Zr", "Zr", "Zr", "Zr", "Zr", "Zr", "Zr", "Zr", "Zr", "N", "N", "N", "N", "N", "N", "N", "N", "N", "N", "N", "N", "N", "N", "N", "Zr", "Zr", "Zr", "Zr", "Zr", "Zr", "Zr", "Zr", "Zr", "Zr", "Zr", "Zr", "Zr", "Zr", "Zr", "N", "N", "N", "N", "N", "N", "N", "N", "N", "N", "N", "N", "N", "N", "N", "Zr", "Zr", "Zr", "Zr", "Zr", "Zr", "Zr", "Zr", "Zr", "Zr", "Zr", "Zr", "Zr", "Zr", "Zr", "N", "N", "N", "N", "N", "N", "N", "N", "N", "N", "N", "N", "N", "N", "N"], "positions_A": [[-3.42, -12.518, 20.152], [-3.486, -10.448, 21.354], [-2.017, -11.417, 18.624], [-5.254, -9.483, 20.096], [-5.156, -7.43, 21.306], [-3.558, -8.419, 18.791], [-6.92, -6.433, 20.046], [-6.781, -4.402, 21.318], [-5.134, -5.342, 18.823], [-8.517, -3.333, 20.091], [-8.48, -1.369, 21.401], [-6.72, -2.272, 18.849], [0.167, -12.517, 20.389], [-0.034, -10.423, 21.333], [1.905, -11.709, 19.124], [-1.756, -9.506, 19.984], [-1.587, -7.451, 21.203], [-0.021, -8.908, 18.536], [-3.381, -6.397, 20.048], [-3.249, -4.355, 21.325], [-1.622, -5.366, 18.793], [-5.016, -3.325, 20.096], [-5.017, -1.327, 21.426], [-3.252, -2.236, 18.838], [-6.762, -0.261, 20.177], [-6.93, 1.777, 21.434], [-4.915, 0.851, 19.064], [3.712, -12.591, 20.377], [3.582, -10.451, 21.446], [5.27, -11.574, 18.911], [1.787, -9.523, 20.085], [1.796, -7.44, 21.219], [3.539, -8.545, 18.826], [0.129, -6.409, 19.994], [0.306, -3.969, 21.545], [1.892, -5.408, 18.852], [-1.47, -3.324, 20.106], [-1.43, -1.372, 21.448], [0.324, -2.357, 18.848], [-3.205, -0.318, 20.275], [-2.948, 1.426, 21.838], [-1.43, 0.685, 19.04], [0.313, -0.329, 20.21], [0.273, 1.652, 21.547], [2.09, 0.745, 18.903], [-6.364, -2.045, 16.187], [-3.172, -1.089, 16.201], [-0.054, 0.029, 16.17], [-5.256, -5.109, 16.188], [-2.086, -4.13, 16.204], [0.995, -2.99, 16.194], [-4.164, -8.157, 16.195], [-1.022, -7.132, 16.218], [2.1, -6.034, 16.197], [-3.173, -11.173, 16.238], [0.003, -10.193, 16.217], [3.193, -9.107, 16.194], [-2.178, -14.242, 16.195], [1.058, -13.263, 16.227], [4.267, -12.172, 16.204], [-4.244, -13.205, 16.163], [-0.979, -12.25, 16.097], [2.116, -11.16, 16.129], [-8.47, -1.011, 16.156], [-0.021, -15.286, 16.133], [3.122, -14.234, 16.146], [-7.409, -4.054, 16.131], [-4.274, -3.08, 16.12], [-1.101, -2.041, 16.158], [-6.348, -7.089, 16.13], [-3.173, -6.126, 16.135], [0.013, -5.088, 16.146], [-5.275, -10.144, 16.145], [-2.098, -9.162, 16.115], [1.13, -8.094, 16.095], [-8.456, -1.017, 13.914], [0.0, -15.256, 13.914], [3.171, -14.239, 13.914], [-7.399, -4.068, 13.914], [-4.228, -3.051, 13.914], [-1.057, -2.034, 13.914], [-6.342, -7.12, 13.914], [-3.171, -6.102, 13.914], [0.0, -5.085, 13.914], [-5.285, -10.171, 13.914], [-2.114, -9.154, 13.914], [1.057, -8.137, 13.914], [-4.228, -13.222, 13.914], [-1.057, -12.205, 13.914], [2.114, -11.188, 13.914], [4.228, -12.205, 13.955], [-3.171, -11.188, 13.955], [0.0, -10.171, 13.955], [5.285, -15.256, 13.955], [-2.114, -14.239, 13.955], [1.057, -13.222, 13.955], [1.057, -3.051, 13.955], [-6.342, -2.034, 13.955], [-3.171, -1.017, 13.955], [2.114, -6.102, 13.955], [-5.285, -5.085, 13.955], [-2.114, -4.068, 13.955], [3.171, -9.154, 13.955], [-4.228, -8.137, 13.955], [-1.057, -7.12, 13.955], [5.285, -15.256, 11.628], [-2.114, -14.239, 11.628], [1.057, -13.222, 11.628], [1.057, -3.051, 11.628], [-6.342, -2.034, 11.628], [-3.171, -1.017, 11.628], [2.114, -6.102, 11.628], [-5.285, -5.085, 11.628], [-2.114, -4.068, 11.628], [3.171, -9.154, 11.628], [-4.228, -8.137, 11.628], [-1.057, -7.12, 11.628], [4.228, -12.205, 11.628], [-3.171, -11.188, 11.628], [0.0, -10.171, 11.628], [2.114, -11.188, 11.646], [-5.285, -10.171, 11.646], [-2.114, -9.154, 11.646], [3.171, -14.239, 11.646], [-4.228, -13.222, 11.646], [-1.057, -12.205, 11.646], [-1.057, -2.034, 11.646], [-8.456, -1.017, 11.646], [0.0, -15.256, 11.646], [0.0, -5.085, 11.646], [-7.399, -4.068, 11.646], [-4.228, -3.051, 11.646], [1.057, -8.137, 11.646], [-6.342, -7.12, 11.646], [-3.171, -6.102, 11.646], [3.171, -14.239, 9.379], [-4.228, -13.222, 9.379], [-1.057, -12.205, 9.379], [-1.057, -2.034, 9.379], [-8.456, -1.017, 9.379], [0.0, -15.256, 9.379], [0.0, -5.085, 9.379], [-7.399, -4.068, 9.379], [-4.228, -3.051, 9.379], [1.057, -8.137, 9.379], [-6.342, -7.12, 9.379], [-3.171, -6.102, 9.379], [2.114, -11.188, 9.379], [-5.285, -10.171, 9.379], [-2.114, -9.154, 9.379], [0.0, -10.171, 9.346], [3.171, -9.154, 9.346], [-4.228, -8.137, 9.346], [1.057, -13.222, 9.346], [4.228, -12.205, 9.346], [-3.171, -11.188, 9.346], [-3.171, -1.017, 9.346], [5.285, -15.256, 9.346], [-2.114, -14.239, 9.346], [-2.114, -4.068, 9.346], [1.057, -3.051, 9.346], [-6.342, -2.034, 9.346], [-1.057, -7.12, 9.346], [2.114, -6.102, 9.346], [-5.285, -5.085, 9.346], [1.057, -13.222, 7.197], [4.228, -12.205, 7.197], [-3.171, -11.188, 7.197], [-3.171, -1.017, 7.197], [5.285, -15.256, 7.197], [-2.114, -14.239, 7.197], [-2.114, -4.068, 7.197], [1.057, -3.051, 7.197], [-6.342, -2.034, 7.197], [-1.057, -7.12, 7.197], [2.114, -6.102, 7.197], [-5.285, -5.085, 7.197], [0.0, -10.171, 7.197], [3.171, -9.154, 7.197], [-4.228, -8.137, 7.197], [-2.114, -9.154, 7.041], [1.057, -8.137, 7.041], [-6.342, -7.12, 7.041], [-1.057, -12.205, 7.041], [2.114, -11.188, 7.041], [-5.285, -10.171, 7.041], [0.0, -15.256, 7.041], [3.171, -14.239, 7.041], [-4.228, -13.222, 7.041], [-4.228, -3.051, 7.041], [-1.057, -2.034, 7.041], [-8.456, -1.017, 7.041], [-3.171, -6.102, 7.041], [0.0, -5.085, 7.041], [-7.399, -4.068, 7.041]]}}], "notes_on_the_results": {"notes": ["in the second cell, the atoms of the sheet's lowest plane lie from 2.37 to 2.96 Å over the contact's top plane, and the barriers are means over places that differ by up to 1.96 eV", "a bond in the sheet has changed by over 10%, so the barriers only say where the free sheet's edges would lie"]}, "run_times": ["starting structure from the learned potential PET-MAD, 2 runs (165 to 195 atoms): 89 to 122 s each on 16 vCPUs (AMD EPYC).", "r²SCAN+rVV10 relaxation in our DFT code, 2 runs (165 to 195 atoms): 3,412 to 3,593 s each on 60 vCPUs (AMD EPYC, Intel Xeon).", "r²SCAN+rVV10 single point in our DFT code, 2 runs (165 to 195 atoms): 331 to 338 s each on 60 vCPUs (AMD EPYC, Intel Xeon).", "r²SCAN+rVV10 single points on the whole and its two parts in our DFT code, 2 runs (165 to 195 atoms): 377 to 395 s each on 60 vCPUs (AMD EPYC, Intel Xeon)."]}